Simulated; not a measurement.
{"formula": "MgIr4Ge6", "space_group": "I-42m", "property": "relaxed structure and formation energy", "method": {"name": "r²SCAN", "program": "our DFT code", "known_error": "On alloys and other crystals with few anions or none in our tests, it missed measured formation enthalpies by 0.05 eV per atom and volumes by 1.5% on average. Its competing phases and elements may have used any of our builds. Put on one zero, their energies agreed within 0.13 meV per atom in nine of ten, but about one magnetic run in fifty ended in another state."}, "notes": ["A learned potential took the relaxation's first steps, and DFT finished it. No distortion of lower symmetry was looked for, except any that an order of spins or orbitals brings, so the crystal may be unstable against one.", "The values with spin–orbit coupling rest on a further run, with no atom moved. All the others leave it out. In our tests on six compounds, our DFT code and VASP differed by 0.01 eV per atom on average in the coupling's effect on the formation energy.", "The hull is built from a list of measured and predicted phases of these elements, in the same method. Most of those were relaxed by a learned potential and then loosely by DFT, which in a few left the potential's cell as it was.", "In our tests the cohesive energies of 22 transition metals missed by 0.4 eV per atom on average, and a compound carries its elements' errors in proportion.", "The states at the Fermi level are averaged over about 0.1 eV.", "A label such as Ge1 counts that element's sites, in the structure's order.", "The formation energy is relative to hcp Mg, fcc Ir and diamond Ge.", "Our list of phases has no other structure of this formula, so none was compared."], "structure": {"cell": {"a": 6.486, "c": 9.065}, "sites": [["Mg", "2a", 0, 0, 0], ["Ir", "8i", 0.191, 0.191, 0.4184], ["Ge", "4c", 0, 0.5, 0], ["Ge", "8i", 0.1579, 0.1579, 0.7027]], "relaxed_in": "r²SCAN", "before_relaxation": {"source": "a guess, made by putting other elements into another crystal's structure, and relaxing or resizing it with learned potentials", "space_group": "I-42m", "cell": {"a": 6.513, "c": 9.02}, "sites": [["Mg", "2a", 0, 0, 0], ["Ir", "8i", 0.1902, 0.1902, 0.4197], ["Ge", "4c", 0, 0.5, 0], ["Ge", "8i", 0.1608, 0.1608, 0.7022]]}}, "values": {"formation_energy_eV_per_atom": -0.373, "energy_above_hull_meV_per_atom": 0, "cohesive_energy_eV_per_atom": 5.23, "band_gap_eV": 0.0, "states_at_fermi_level_per_eV_per_atom": 0.13, "unenhanced_sommerfeld_coefficient_mJ_per_K2_per_mol_of_atoms": 0.3, "density_g_per_cm3": 10.7, "volume_Å3_per_atom": 17.33, "magnetic_order": "none", "formation_energy_with_spin_orbit_eV_per_atom": -0.355, "band_gap_with_spin_orbit_eV": 0.0, "states_at_fermi_level_with_spin_orbit_per_eV_per_atom": 0.13, "dimensions_of_bonding": 3, "is_polar": false, "nearest_neighbours_Å": {"Ir–Ge": 2.4, "Mg–Ir": 2.93}, "neighbours": {"Mg": "4 Ir at 2.93 Å and 8 Ge (4 at 3.06 and 4 at 3.24 Å) [4 more Ge at 3.64 Å]", "Ir": "6 Ge at 2.40 to 2.60 Å, 2 Ir at 2.89 Å and 1 Mg at 2.93 Å", "Ge1": "4 Ir at 2.47 Å, 4 Ge at 3.06 Å and 2 Mg at 3.24 Å", "Ge2": "4 Ir (1 at 2.40, 2 at 2.52 and 1 at 2.60 Å), 3 Ge (1 at 2.90 and 2 at 3.06 Å) and 1 Mg at 3.06 Å [1 more Mg at 3.64 Å]"}, "lowest_mixture_of_other_formulas": [{"formula": "Ir4Ge5", "space_group": "P-4c2", "share_of_atoms": 0.614, "formation_energy_eV_per_atom": -0.355, "structure_is_from": "the Materials Project"}, {"formula": "MgIrGe", "space_group": "Pnma", "share_of_atoms": 0.273, "formation_energy_eV_per_atom": -0.531, "structure_is_from": "OQMD"}, {"formula": "Ge", "share_of_atoms": 0.114}], "energy_above_that_mixture_meV_per_atom": -10}, "notes_on_the_results": {"notes": ["The relaxed crystal is itself among the listed phases, one built by analogy with a form of MgCo₄Ge₆.", "No lower state came from starting with parallel spins."]}, "run_times": {"relaxation_and_ground_state": ["The learned potential PET-MAD, first guess at the structure, which DFT may not use (11 atoms): 12 s on 4 vCPUs (AMD EPYC).", "Our DFT code, r²SCAN single point, 5 runs (11 atoms): from 13 s (192 k-points, light settings) to 30 s (8×8×8 k-mesh) on 4 vCPUs (AMD EPYC), summing to 99 s.", "Our DFT code, r²SCAN relaxation (11 atoms, 192 k-points, 6 steps): 12 s on 16 vCPUs (AMD EPYC).", "Our DFT code, r²SCAN single point with band energies (11 atoms, 6×6×6 k-mesh, bands at 106 k-points): 13 s on 16 vCPUs (AMD EPYC).", "Our DFT code, r²SCAN single point with density of states (11 atoms, 5×5×5 k-mesh, 10×10×10 k-mesh for the density of states): 28 s on 4 vCPUs (AMD EPYC).", "Our DFT code, r²SCAN+SOC single point with density of states (11 atoms, 5×5×5 k-mesh, 10×10×10 k-mesh for the density of states): 32 s on 16 vCPUs (AMD EPYC).", "Together these used 24 vCPU-minutes."]}}